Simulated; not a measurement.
{"formula": "PdTiO4", "space_group": "I4_1md", "property": "point defect", "of": {"defect": "Ni on Ti's site"}, "method": {"name": "r²SCAN supercell at one k-point, searched from several starting structures in PBEsol, relaxed in VASP, given its energies by single points in our DFT code, corrected for its size, and set against HSE06's band edges", "program": "VASP 6.6.1 for the supercells' structures, with our DFT code for their energies, our DFT code for the band edges and the permittivity, and pydefect 0.10.1 for the correction", "known_error": "Twenty-nine levels of Ti to Cu, nearly all in tetrahedral semiconductors, were 0.2 eV from measured ones on average, but both in gaps of over 3.5 eV were 0.8 too high; formation energies were 0.5 eV off for Schottky and Frenkel pairs, nearly all in halides, and a like calculation of neutral oxygen vacancies was 0.8 eV off. All those tests but the oxygen vacancies' had VASP's energies for the supercells, and not our DFT code's. The cells weren't relaxed again in our DFT code, which would usually change the energies only slightly. A capture's relaxation and emission peak are more sensitive to that."}, "notes": ["Charges from 0 to −4 were calculated, in a supercell of 96 atoms whose images lie 11.0 Å apart. There, at one mean-value k-point, away from Γ, VASP relaxed 27 defect structures with PBEsol, and then, with r²SCAN, the best at each charge that the defect held. A relaxation stops, often at its first step in the second functional, once it is predicted to gain under 4 meV more in the first or 8 meV in the second, and that gain is counted. One that runs out of steps may have up to 50 meV left. The size correction (after Kumagai and Oba) uses a static permittivity of 30 to 51 by axis."], "caution": "Some of these results are doubtful; see the notes after them.", "structure": {"cell": {"a": 6.477, "c": 6.044}, "sites": [["Pd", "4a", 0, 0, 0], ["Ti", "4a", 0, 0, 0.4919], ["O", "8b", 0, 0.305, 0.5038], ["O", "8b", 0, 0.306, 0.99]], "relaxed_in": "r²SCAN", "starting_structure": "a calculated one from the Alexandria database"}, "values": {"host_band_gap_eV": 2.16, "stable_charges": [0, -1, -2], "further_charges_may_be_stable": true, "transition_levels": [{"charges": "0/-1", "above_valence_band_eV": 1.29, "below_conduction_band_eV": 0.87}, {"charges": "-1/-2", "above_valence_band_eV": 1.44, "below_conduction_band_eV": 0.72}], "formation_energy_with_fermi_level_at_valence_band_top_eV": {"0": 0.86, "-1": 2.15, "-2": 3.59}, "formation_energy_with_fermi_level_in_mid_gap_eV": 0.86, "growth_for_these_energies": {"chemical_potentials_from_elements_at_0_K_eV": {"Ni": -2.64, "Ti": -9.69}, "in_equilibrium_with": ["the phases into which the crystal would decompose, in its place", "solid PdO₂ (structure by analogy)", "solid TiO₂ from the Materials Project", "solid Pd₂O₃ from OQMD", "solid NiPd₃O₆ from our own calculations"]}, "unpaired_electrons": {"0": 0, "-1": null, "-2": 2}, "capture_of_a_carrier": {"charge_before": -1, "captures": "hole", "zero_phonon_line_eV": 1.29, "relaxation_energy_eV": null, "mean_phonon_energy_meV": null, "huang_rhys_factor": null, "classical_barrier_to_nonradiative_capture_eV": null, "emission_peak_if_radiative_eV": null, "emission_width_at_300_K_eV": null}}, "ground_state": {"method": "r²SCAN", "program": "our DFT code", "energy_above_hull_meV_per_atom": 27, "magnetic_order": "none"}, "notes_on_the_results": {"notes": ["Aligned by the mean electrostatic potential, HSE06's valence-band top lies 0.95 eV below r²SCAN's, and its conduction-band bottom 0.40 eV above r²SCAN's, whose gap is 0.81 eV with the supercell's settings. Unless it is said below, a deep level stays put while those edges move, so its depth changes by that edge's shift.", "The formation energies and levels are from single points in our DFT code with r²SCAN, at the same k-point, on the structures that VASP relaxed: the perfect cell's and the defect's at charges of 0, −1, −2 and −4. The elements' energies are our DFT code's too, as the chemical potentials are. The structures, the spins, the orbitals that decide which states count and the relaxation that follows a capture are VASP's. So are r²SCAN's own gap and band edges above.", "At a charge of −2, with two unpaired electrons and 66% of the atoms' spin on one Ni, it has 6 O at 1.96 Å, where Ti had 6 O at 1.91 to 1.98 Å. At a charge of −1, with one unpaired electron and 64% of the atoms' spin on one Ni, it has 6 O at 1.89 to 1.97 Å, where Ti had 6 O at 1.91 to 1.98 Å. At a charge of 0, it has 6 O at 1.87 to 1.92 Å, where Ti had 6 O at 1.91 to 1.98 Å.", "By these energies the crystal can't form from O₂ at 1000 K and 1 bar (−1.10 eV for O), so, of the growths that its competing phases allow, the one that needs the least of that gas is taken, whether or not it is the best. These energies put the crystal 27 meV per atom above its competing phases of other formulas, which is within the functional's error, so it is taken as level with them, which narrows the chemical potentials' range or fixes them.", "At a charge of −1 the defect can capture a hole from the valence-band top, which frees 1.29 eV. The energy that the atoms then give to phonons is uncertain, since before they move the captured carrier may lie partly in a band, so it isn't given, and nor is what follows from it. Any error in HSE06's gap passes into these energies. Transitions within Ni's own d or f shells weren't calculated.", "Where Ni has a partly filled d or f shell, its levels are less sure, since r²SCAN misplaces such a shell. The spin isn't settled, since with three unpaired electrons the charge of −1 lies only about 0.06 eV higher than with one. No run was made at a positive charge, since the search stops where PBEsol shows no level of the defect's own for more holes, so such a state isn't ruled out.", "These numbers aren't settled, and are only for information. With the Fermi level at the valence-band top, the formation energy came out at 9.48 eV at a charge of −4.", "With the Fermi level less than 0.36 eV below the conduction-band bottom its energy is below zero, so it would form until it had pushed the Fermi level back.", "The charge −1 is stable by only 0.07 eV, which is within this method's error, so it may not be stable at all. Only the nearest neighbours are listed, so longer bonds may be left out.", "The remaining notes are on the crystal's structure and ground state.", "In our tests on compounds of Rh, Ir, Pd, Pt or Au with oxygen or a halogen, so narrow a gap in r²SCAN was typically 45 to 65% narrower than HSE06's, which may itself be too wide."]}, "run_times": {"this_property": ["Our DFT code, r²SCAN single point (12 atoms, 72 k-points): 9 s on 4 vCPUs (Intel Xeon).", "Our DFT code, HSE06 single point with band energies (12 atoms, 5×5×5 k-mesh, bands at 5 k-points): 54 s on 16 vCPUs (Intel Xeon).", "Our DFT code, r²SCAN single point with band energies (12 atoms, 192 k-points, bands at 4 k-points): 11 s on 4 vCPUs (Intel Xeon).", "Our DFT code, r²SCAN DFPT Γ-point phonons, permittivity and Born charges with their ground state (12 atoms, 192 k-points, further k-points of its own for the field's response): 56 s on 16 vCPUs (Intel Xeon).", "pydefect, finite-size charge corrections, 28 runs: 2 to 3 s each on 4 vCPUs, summing to 60 s.", "Our DFT code, r²SCAN single point, 5 runs (96 atoms, 1 k-point): from 2.3 min to 4.1 min (spin-polarised, charged cell) on 4 vCPUs (Intel Xeon), summing to 16 min.", "Its runs, timed or not, include those on the perfect crystal, and any on an element, but not those behind its hull of competing phases."]}}